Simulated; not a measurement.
{"formula": "K2VBr4", "space_group": "Cmmm", "property": "orbital make-up of the electronic states", "method": {"name": "r²SCAN+U+rVV10 (U = 1 eV on V), with Löwdin's projections of the states", "program": "our DFT code", "known_error": "In our tests on eleven compounds of Cr to Ni, VASP's U, which acts on other orbitals than our DFT code's, gave the d states 1 to 9 points more of the valence edge, in one made the lowest empty state another band's, and moved the d states' centre up by up to 0.4 eV and the anion's p down by up to 0.6 in the five where those were compared, while another choice of orbitals often changes a share by 10 to 60% of itself."}, "notes": ["Our DFT code projects the states on free atoms' orbitals, made orthogonal by Löwdin's method, and our own script averages over energy, so counts and shares are approximate.", "A shell's centre is the mean energy of the middle 80% of its filled states, over all its element's atoms, and its marks are the means around their 10% and 90% points. Its count includes its share of the bonds, so a formally empty shell has one too.", "Energies are from the valence-band top, and states are counted down to −17 eV. A shell may have gaps between its marks, so its centre is a mean and needn't be a level. Weight in a distant band can pull a mark far out, and the centre too.", "The U lowers the filled states of the shell that it acts on and raises the empty ones, so these figures depend on its size.", "The shares of the highest filled and the lowest empty state are means over any states that are degenerate with them. Those within 0.3 eV can differ, since a flatter band nearby can outweigh that state.", "The rest of the states lies in shells that aren't named, such as most elements' outer s, or in no orbital, as between the atoms. Most metals' empty p shells aren't projected on, so their neighbours' counts and shares take in part of that weight.", "These states are calculated without spin–orbit coupling, which would split Br 4p.", "The remaining notes are on the crystal's structure and ground state.", "In our tests on five chlorides and bromides, the gap in r²SCAN with a U was up to 1.5 eV too narrow.", "r²SCAN+U+rVV10 can choose the wrong magnetic order, or give one to a crystal that really has none."], "caution": "The crystal's structure or ground state is in some doubt; see the notes after the results.", "structure": {"cell": {"a": 9.707, "b": 12.631, "c": 4.079}, "sites": [["K", "4e", 0.25, 0.25, 0], ["V", "2c", 0.5, 0, 0.5], ["Br", "4g", 0.3149, 0, 0], ["Br", "4j", 0, 0.2881, 0.5]], "relaxed_in": "r²SCAN+U+rVV10 (U = 1 eV on V)", "starting_structure": "a calculated one, made by putting other elements into a structure from the Materials Project or the Crystallography Open Database and relaxing it with the learned potential PET-OMat"}, "values": {"filled_shells": {"K 3p": {"electrons_per_atom": 6.0, "centre_eV": -13.3, "lower_mark_eV": -13.5, "upper_mark_eV": -13.2}, "V 3d": {"electrons_per_atom": 3.6, "centre_eV": -0.79, "lower_mark_eV": -3.2, "upper_mark_eV": -0.1}, "Br 4p": {"electrons_per_atom": 5.6, "centre_eV": -2.7, "lower_mark_eV": -3.8, "upper_mark_eV": -1.9}}, "shares_within_0.3_eV_of_the_valence_band_top_percent": {"V 3d": 86, "Br 4p": 12, "the rest": 1}, "shares_within_0.3_eV_of_the_conduction_band_bottom_percent": {"V 3d": 79, "Br 4p": 12, "the rest": 9}, "shares_of_the_highest_filled_state_percent": {"V 3d": 83, "Br 4p": 16, "the rest": 1}, "shares_of_the_lowest_empty_state_percent": {"V 3d": 73, "Br 4p": 10, "the rest": 17}, "other_spins_edge_below_the_valence_band_top_eV": 1.54, "other_spins_edge_above_the_conduction_band_bottom_eV": 0.47, "top_and_bottom_have_opposite_spins": false}, "ground_state": {"method": "r²SCAN+U+rVV10", "program": "our DFT code", "energy_above_hull_meV_per_atom": 57, "magnetic_order": "ferromagnetic", "kind_of_order_is_decided_in_this_method": false}, "notes_on_the_results": {"notes": ["The highest energy at which K 3p holds most of the states is −13.01 eV, and the next band begins 8.45 eV above that.", "The remaining notes are on the crystal's structure and ground state.", "The magnetic order is undecided, since the lowest states are too close to rank with confidence.", "The gap depends on the order: in r²SCAN+U+rVV10 and on the same k-points, another state, with opposed spins and no net moment, has a gap that is 0.11 eV wider."]}, "run_times": {"this_property": ["Our DFT code, r²SCAN+U+rVV10 single point with density of states (7 atoms, 96 k-points, 896-point k-mesh for the density of states, spin-polarised): 33 s on 16 vCPUs (Intel Xeon)."]}}